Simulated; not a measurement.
{"formula": "Ca8Zn2Sn", "space_group": "Imm2", "property": "Mössbauer parameters", "of": {"nucleus": "119Sn"}, "method": {"name": "r²SCAN", "program": "dft", "known_error": "In our tests its isomer shifts missed 27 measured ones by 0.12 mm/s on average, and its splittings were typically a quarter off, and too large for tin(II)."}, "notes": ["The parameters are for atoms at rest. Velocities are for the γ ray of 23.87 keV. The splitting has the sign of eQVzz, for the excited level's tabulated quadrupole moment Q of −132 mb (Stone, IAEA, INDC(NDS)-0833, 2021).", "The isomer shift is against CaSnO₃ or SnO₂, from the density at the nucleus by a straight line that is fitted to the measured shifts of 27 sites. How well it ranks similar crystals hasn't been tested.", "Spin–orbit coupling is left out, which can move the gradients at and beside Sn. In our tests it moved some heavy elements' by next to nothing, and Bi's in Bi₂Se₃ by over half."], "caution": "The crystal's structure or ground state is in some doubt; see the notes after the results.", "structure": {"cell": {"a": 5.377, "b": 17.591, "c": 7.436}, "sites": [["Ca", "2a", 0, 0, 0], ["Ca", "2b", 0, 0.5, 0.2013], ["Ca", "4d", 0, 0.1594, 0.6329], ["Ca", "4d", 0, 0.2128, 0.093], ["Ca", "4d", 0, 0.3966, 0.7808], ["Zn", "4d", 0, 0.3404, 0.3866], ["Sn", "2a", 0, 0, 0.4241]], "relaxed_in": "r²SCAN", "starting_structure": "a calculated one from the Alexandria database"}, "values": {"sites": {"Sn": {"isomer_shift_mm_per_s": 1.86, "quadrupole_splitting_mm_per_s": 0.28, "Vzz_1e21_V_per_m2": -3.22, "asymmetry": 0.44, "Vzz_axis": "along a"}}}, "ground_state": {"method": "r²SCAN", "program": "dft", "energy_above_hull_meV_per_atom": 38, "magnetic_order": "none"}, "notes_on_the_results": {"notes": ["By Löwdin's projections, Sn's valence shell holds 1.47 s and 3.73 p electrons, of which the p orbital along the axis of Vzz holds 1.27 electrons, and the two across it 1.23 each on average. These counts move charge from anions to cations, so they compare only between sites with like neighbours, and to about 0.03 electron. In our tests an imbalance of under 0.2 electron followed the gradient poorly. In a few test crystals an s electron was worth about +3.6 mm/s of shift, and a p electron −0.4.", "The remaining notes are on the crystal's structure and ground state.", "No moments are counted, by the atomic spheres and the net moment, but the run that gives the ground state's energy is spin-polarised, which the real crystal may not be. Its spin density's absolute value adds up to 0.06 μB per atom. Other results here may be for a state without spin."]}, "run_times": {"this_property": ["r²SCAN single point with electric field gradients (11 atoms, 560 k-points): 26 s on 16 vCPUs (AMD EPYC).", "r²SCAN single point with electric field gradients (11 atoms, 243 k-points): 47 s on 4 vCPUs (AMD EPYC).", "r²SCAN single point, 2 runs (11 atoms, 243 k-points, spin-polarised): 2.0 to 2.5 min each on 16 vCPUs (AMD EPYC).", "Together these used 81 vCPU-minutes."]}}